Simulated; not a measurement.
{"formula": "HgCdS2", "space_group": "Pmn2_1", "property": "doping limits", "method": {"name": "r²SCAN+rVV10 supercells of the charged native defects, at one k-point, corrected for their size, and set against HSE06's band edges", "program": "VASP 6.6.1, with our DFT code for the band edges and the permittivity, and pydefect 0.10.1 for the correction", "known_error": "Where two crystals' limits differed by 0.75 eV or more, the one with the lower value had reached the higher measured carrier density in 26 of 26 p-type pairs, mostly against three oxides, and 36 of 47 n-type ones, and in wide gaps the limits can be too hopeful by 0.7 eV or more."}, "notes": ["The limits are from vacancies of Hg, Cd and S; interstitial Hg, Cd and S; the antisites S on Hg, S on Cd, Hg on S and Cd on S. Net charges are in brackets, with any spin. With its electrons paired, each is taken at its usual charges, or, if it has none, at growing charges of both signs, up to one that is too great for it, and beyond 4 only as far as its ions' full charges lead. Unpaired electrons are tried where one of those states has a level for them. A listed state needn't be the defect's stable one anywhere in the gap, and at a high charge may include carriers that the host traps beside it. The supercell has 48 atoms, and its images lie 9.9 Å apart. There, at one mean-value k-point, away from Γ, VASP relaxed 64 defect structures with PBEsol, and then, with r²SCAN+rVV10, each defect's best at each charge that it held. A relaxation stops, often at its first step in the second functional, once it is predicted to gain under 4 meV more in the first or 8 meV in the second, and that gain is counted. One that runs out of steps may have up to 50 meV left. The size correction (after Kumagai and Oba) uses a static permittivity of 12.4 to 14.1 by axis.", "A limit is the Fermi level at which the first of these native defects costs nothing, and says nothing of whether a dopant dissolves or is shallow.", "The remaining notes are on the crystal's structure and ground state.", "Without spin–orbit coupling, a narrow gap in r²SCAN+rVV10 of a compound of Sb, Te, Hg or Tl can be too wide as well as too narrow."], "caution": "Some of these results are doubtful; see the notes after them.", "structure": {"cell": {"a": 4.162, "b": 7.18, "c": 6.78}, "sites": [["Hg", "2a", 0, 0.0849, 0], ["Cd", "2a", 0, 0.4174, 0.4981], ["S", "2a", 0, 0.0846, 0.6222], ["S", "2a", 0, 0.4207, 0.1242]], "relaxed_in": "r²SCAN+rVV10", "starting_structure": "a calculated one from the Alexandria database"}, "values": {"host_band_gap_eV": 1.24, "p_type_limit_above_valence_band_eV": -0.12, "n_type_limit_below_conduction_band_eV": -0.6, "growth_for_these_limits": "the best for each doping"}, "ground_state": {"method": "r²SCAN+rVV10", "program": "our DFT code", "energy_above_hull_meV_per_atom": 25, "magnetic_order": "none"}, "notes_on_the_results": {"notes": ["Aligned by the mean electrostatic potential, HSE06's valence-band top lies 0.35 eV below r²SCAN+rVV10's, and its conduction-band bottom 0.29 eV above r²SCAN+rVV10's, whose gap is 0.61 eV with the supercell's settings. These values leave out spin–orbit coupling, which narrows the ground state's gap by 0.02 eV. The chemical potentials are bounded by the crystal's competing phases, calculated in our DFT code with r²SCAN+rVV10 at 0 K. Any lower form of its own formula is ignored. These energies put the crystal 25 meV per atom above its competing phases of other formulas, which is within the functional's error, so it is taken as level with them, which narrows the chemical potentials' range or fixes them.", "p-type limit: −0.12 eV, counted from the valence-band top into the gap, and so inside the band. Only with the Fermi level there would the S vacancy (2+) cost nothing. By HSE06's edges that is too near the edge to tell whether p-type doping is hindered. This is with chemical potentials, counted from the elements at 0 K, of −0.48 eV for Hg, −1.57 eV for Cd and 0.00 eV for S, in equilibrium with elemental S, solid CdS from the Materials Project and solid HgS from the Materials Project.", "In that growth, with the Fermi level at the valence-band top, the formation energies, in the order in which the donors would pin it, are 0.24 eV for the S vacancy (2+), 0.25 eV for Hg on S (2+), 0.29 eV for interstitial Cd (2+), 0.53 eV for interstitial Hg (2+), 0.80 eV for S on Hg (2+), 1.65 eV for Cd on S (4+), 0.97 eV for S on Cd (2+), 1.88 eV for Cd on S (3+, spin 1/2), 1.80 eV for Cd on S (2+), 1.04 eV for S on Hg (+, spin 1/2), 1.10 eV for S on Cd (+, spin 1/2), 1.40 eV for interstitial Hg (+, spin 1/2) and 2.10 eV for interstitial Cd (+, spin 1/2). Where a defect costs more at a greater charge, by these energies it never takes that charge with the Fermi level in the gap. Around the S vacancy (2+), its nearest Cd (at first 2.53 Å away) moves about 0.6 Å outwards, and its 3 nearest Hg (at first 2.55 Å away) move about 0.6 Å outwards.", "n-type limit: −0.60 eV, counted from the conduction-band bottom into the gap, and so inside the band. Only with the Fermi level there would the Hg vacancy (2−) cost nothing. This is with chemical potentials, counted from the elements at 0 K, of 0.00 eV for Hg, −1.09 eV for Cd and −0.48 eV for S, in equilibrium with elemental Hg, solid CdS from the Materials Project and solid HgS from the Materials Project.", "In that growth, with the Fermi level at the conduction-band bottom, the formation energies, in the order in which the acceptors would pin it, are 1.19 eV for the Hg vacancy (2−), 1.27 eV for the Cd vacancy (2−), 1.78 eV for the S vacancy (2−), 4.28 eV for Hg on S (3−, spin 1/2), 5.72 eV for Hg on S (4−), 2.92 eV for Hg on S (2−), 1.49 eV for the S vacancy (−, spin 1/2), 3.29 eV for interstitial S (2−), 3.76 eV for Cd on S (2−), 2.23 eV for the Hg vacancy (−, spin 1/2), 2.32 eV for the Cd vacancy (−, spin 1/2), 2.75 eV for Hg on S (−, spin 1/2), 2.88 eV for interstitial S (−, spin 1/2) and 3.23 eV for Cd on S (−, spin 1/2). Where a defect costs more at a greater charge, by these energies it never takes that charge with the Fermi level in the gap. For a lower form of Cd on S (2−) there is only a rough estimate from PBEsol, by which it would pin the Fermi level later. Around the Hg vacancy (2−), its 4 nearest S (at first 2.55 Å away) move about 0.25 Å inwards.", "S on Hg (4+), S on Hg (3+), S on Cd (4+), S on Cd (3+), Hg on S (4+) and Hg on S (3+) are left out, since each doesn't hold that charge here, and takes electrons from the valence band or from distant atoms. Cd on S (4−) and Cd on S (3−) are left out, since each doesn't hold that charge here, and gives electrons to the conduction band or to distant atoms. Whether a defect holds a charge was tested only in PBEsol or r²SCAN, so a state that is left out might be held with the Fermi level between r²SCAN's band edge and HSE06's. Both limits lie beyond r²SCAN's own band edges, so such a state could pin the Fermi level sooner. A hole or an electron in a wide orbital that is made of a band's own states is taken to move with that band's edge from r²SCAN to HSE06. The formation energies above include that change, which is 0.29 eV for interstitial Cd (+, spin 1/2), 0.35 eV for the Hg vacancy (−, spin 1/2), 0.35 eV for the Cd vacancy (−, spin 1/2), 0.57 eV for Hg on S (4−), 0.29 eV for Hg on S (−, spin 1/2) and 0.29 eV for Hg on S (3−, spin 1/2)."]}, "run_times": {"this_property": ["Our DFT code, r²SCAN single point, 2 runs (8 atoms): 9 s (54 k-points) and 19 s (180 k-points) on 4 vCPUs (AMD EPYC).", "Our DFT code, r²SCAN single point with band energies (8 atoms, 128 k-points, bands at 142 k-points): 17 s on 16 vCPUs (AMD EPYC).", "Our DFT code, r²SCAN single point with band energies, 2 runs (8 atoms, bands at 4 k-points): 15 s (108 k-points) and 17 s (128 k-points) on 4 vCPUs (AMD EPYC).", "Our DFT code, HSE06 single point (8 atoms, 108 k-points): 58 s on 16 vCPUs (AMD EPYC).", "Our DFT code, r²SCAN DFPT Γ-point phonons, permittivity and Born charges with their ground state (8 atoms, 180 k-points, further k-points of its own for the field's response): 65 s on 16 vCPUs (AMD EPYC).", "pydefect, finite-size charge corrections, 91 runs: 1 to 3 s each on 4 vCPUs, summing to 3.0 min.", "Its runs, timed or not, include those on the perfect crystal, and any on an element, but not those behind its hull of competing phases."]}}